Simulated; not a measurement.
{"material": "amorphous SiO₂/largely crystalline HfO₂ with an oxide layer of 50% Mo and 50% Zr", "family": "dipole layers between amorphous silica and largely crystalline hafnia", "design": {"dopant": "Zr", "codopant": "Mo", "share": 50}, "added_cations_1e14_per_cm2": {"Mo": 3.63, "Zr": 3.63}, "method": "Learned potentials made this structure. NEP89 quenched the two films, and PET-MAD relaxed them, and then, with every mass set to 25 u, melted the middle of the stack at 5000 K, held it at 3200 K for 4.5 ps, cooled it to 1400 K in 9 ps and then to 100 K, and relaxed it. r²SCAN at 500 eV (PAW, Γ point, dipole correction) then relaxed it for up to 12 steps, towards 0.12 eV/Å. Atoms tagged 0 stayed where the potentials put them, and those tagged 2 moved as one body. The undoped stacks' and crystalline oxides' values were calculated beforehand in the DFT code, with the same PAW files. A threshold shift is the vacuum step of a blank, which is the same stack with a layer of HfO₂, less this stack's.", "check_against_measurements": "This method missed its check: for six elements, differences between mean shifts were 0.32 V off, where 0.25 was allowed and predicting no change gives 0.44. That supports a large change's direction, and not its size. The other quantities are unchecked. No measured shift was compared for Mo. No measured shift was compared for Zr.", "limits": "There is no silicon channel, gate metal or fixed charge, and the layer was put at the interface by hand. The potentials have no explicit long-range electrostatics. PET-MAD's energies favour large dipoles more than r²SCAN's do, so it probably exaggerates differences between layers. The slab's free faces can set its gap. The melt's height is fixed by an assumed volume for each oxide, which the added thickness mostly repeats.", "note": "This is one small glass. Its step scatters from glass to glass by 0.6 to 1.2 V, depending on the layer, so only the mean of many is a prediction. A state's shares are as the DFT code divides it among the atoms, and another division would give other shares.", "zero_of_the_shifts": "The blank only adds HfO₂ to HfO₂, which should shift nothing, yet its vacuum step lies 0.26 ± 0.05 V from that of the stack with no layer, for an unknown cause. So the zero of these shifts is unsure by about that much, and those from the blank were mostly more negative than the measured ones. This layer's mean shift is negative from the blank and positive from the stack with no layer, so the calculation doesn't show which way it moves a threshold.", "threshold_shift_of_all_cells_V": {"mean": -0.153, "standard_error": 0.071, "cells": 123, "mean_from_the_stack_with_no_layer": 0.115}, "r2SCAN": {"vacuum_step_hafnia_less_silica_eV": -0.602, "slab_gap_eV": 1.22, "highest_filled_state_shares": {"O": 0.94, "Si": 0.0, "Hf": 0.05, "Mo": 0.0, "Zr": 0.0}, "lowest_empty_state_shares": {"O": 0.38, "Si": 0.03, "Hf": 0.0, "Mo": 0.59, "Zr": 0.0}, "threshold_shift_V": -1.322, "largest_force_left_eV_per_angstrom": 1.243, "dopants": {"Mo": {"effective_coordination_number": 4.1, "oxygen_bond_angstrom": 1.793, "share_of_its_oxygens_on_Si": 0.29, "share_of_its_oxygens_on_Hf": 0.18}, "Zr": {"effective_coordination_number": 4.81, "oxygen_bond_angstrom": 2.057, "share_of_its_oxygens_on_Si": 0.33, "share_of_its_oxygens_on_Hf": 0.33}}, "Si_O_Si_bridges": 43, "oxygens_on_one_Si": 11, "O_O_bonds": 0}, "structure_from_the_learned_potentials": {"cell_angstrom": [10.5, 10.5, 30.0], "elements": "O O O O O Si O Si O O O O Si O Si O Si O Si O O O O Si O Si Si Si O Si O O O Si O Si Si O Si Si O O Si O O Si O Si O O O O O O O Si Si O O O O Si O O O O O O Si O O Si O O O O Hf O Hf Hf Hf Hf O O O O O O O Hf O O O O O O Hf O Hf Hf O O O O O O Hf O O O O Hf O Hf O O O Hf O Hf O O O O Hf O O O O O Hf Hf Hf O O Hf Hf O O Hf O Hf Hf Hf O O O O O Mo Zr Zr O O Mo Mo Zr O O O O O O Mo O O O Zr O O O O", "tags": "1110100010101001100111111110100100011111110100100011001110100000010000101121112222212122212111212212111121221121212122222211221222121111121121121111111111111111111111111111", "positions_angstrom": [[3.868, 2.182, 9.668], [2.713, 7.814, 10.055], [5.271, 7.61, 10.651], [7.817, 4.798, 8.031], [1.105, 1.508, 14.126], [1.522, 1.25, 6.281], [5.402, 3.393, 7.775], [4.64, 0.647, 6.412], [1.112, 5.984, 16.611], [2.52, 8.545, 5.461], [3.989, 4.619, 9.856], [1.077, 5.396, 6.761], [4.266, 0.66, 9.431], [9.558, 6.74, 7.993], [8.636, 4.002, 6.875], [9.328, 1.228, 9.443], [3.262, 5.805, 13.716], [3.071, 0.876, 6.167], [10.462, 2.067, 8.634], [3.804, 8.98, 12.277], [1.039, 9.045, 13.032], [7.539, 6.749, 9.761], [5.256, 3.294, 11.715], [9.896, 5.348, 11.759], [0.588, 4.318, 12.047], [0.664, 7.53, 13.526], [4.642, 10.384, 12.372], [1.106, 8.886, 6.178], [6.395, 5.648, 11.938], [4.436, 5.568, 5.78], [0.708, 10.421, 5.718], [0.77, 2.953, 9.739], [4.964, 9.688, 5.778], [10.241, 6.297, 6.573], [1.336, 2.779, 5.675], [7.59, 9.613, 12.662], [3.779, 7.67, 11.298], [8.391, 10.488, 11.554], [3.901, 3.29, 10.82], [8.988, 1.379, 11.026], [3.54, 6.311, 12.17], [9.555, 5.262, 10.171], [2.011, 4.146, 6.307], [6.12, 10.143, 13.057], [1.316, 8.785, 7.805], [4.153, 4.334, 8.259], [3.914, 1.001, 13.268], [5.995, 3.208, 6.25], [0.04, 7.7, 5.795], [4.352, 5.691, 7.4], [10.34, 6.785, 12.326], [7.477, 8.098, 12.089], [7.597, 3.036, 6.144], [9.241, 5.176, 5.906], [2.939, 10.255, 9.297], [0.972, 2.931, 11.333], [6.7, 7.04, 11.107], [9.753, 3.099, 7.616], [8.474, 9.92, 14.038], [5.626, 4.54, 5.385], [3.855, 8.33, 7.7], [4.02, 8.399, 6.07], [4.667, 7.1, 5.334], [5.421, 1.825, 5.646], [1.115, 1.322, 7.826], [5.041, 0.242, 10.801], [2.792, 3.655, 7.661], [5.012, 0.698, 7.996], [2.661, 8.774, 8.722], [3.067, 4.83, 5.266], [10.395, 1.75, 11.794], [8.626, 5.834, 8.961], [1.767, 3.386, 16.367], [5.596, 3.077, 20.163], [2.204, 2.034, 24.733], [5.748, 2.457, 17.261], [3.886, 9.591, 20.643], [2.167, 8.285, 20.832], [7.454, 8.432, 24.306], [2.202, 5.846, 23.211], [0.453, 8.433, 24.309], [0.454, 3.182, 24.308], [7.454, 6.959, 22.918], [9.307, 0.388, 21.04], [0.453, 9.684, 22.724], [2.185, 0.222, 21.142], [0.454, 1.71, 22.919], [5.704, 7.287, 24.732], [0.454, 4.434, 22.726], [5.644, 6.918, 19.559], [9.201, 9.726, 24.68], [6.092, 10.11, 16.803], [4.031, 8.114, 19.224], [0.872, 5.333, 18.951], [9.202, 2.034, 24.732], [0.212, 3.03, 18.674], [3.954, 8.432, 24.31], [7.452, 1.709, 22.918], [5.66, 1.425, 18.998], [5.702, 5.846, 23.21], [6.792, 3.373, 13.914], [2.323, 3.098, 20.514], [5.723, 5.518, 21.12], [5.703, 8.342, 21.029], [2.203, 7.285, 24.735], [9.132, 8.416, 20.864], [5.702, 0.596, 23.208], [9.203, 7.285, 24.734], [5.626, 0.383, 20.966], [9.201, 5.542, 20.946], [3.951, 4.432, 22.727], [0.482, 9.477, 20.62], [7.453, 9.683, 22.722], [2.296, 6.995, 19.323], [3.951, 9.682, 22.725], [6.95, 8.071, 15.234], [2.201, 9.727, 24.683], [2.202, 0.597, 23.209], [0.453, 6.96, 22.919], [9.203, 0.597, 23.207], [5.703, 2.036, 24.733], [5.702, 4.478, 24.685], [8.751, 9.356, 16.991], [9.51, 3.98, 16.44], [7.453, 3.181, 24.309], [3.953, 1.71, 22.919], [0.323, 7.9, 19.121], [3.953, 6.958, 22.922], [7.451, 4.433, 22.725], [2.2, 4.476, 24.685], [7.5, 4.191, 20.516], [9.203, 5.846, 23.21], [7.391, 9.504, 20.626], [0.671, 10.038, 16.148], [3.043, 1.019, 16.169], [2.177, 10.483, 17.611], [3.892, 4.263, 20.642], [9.202, 4.475, 24.682], [3.881, 0.371, 18.885], [9.355, 1.595, 19.388], [5.704, 9.727, 24.682], [0.62, 4.105, 20.563], [8.954, 6.94, 19.404], [3.953, 3.181, 24.31], [7.501, 0.514, 19.151], [1.897, 6.62, 14.046], [2.179, 5.628, 21.088], [8.623, 4.745, 12.576], [10.257, 7.904, 14.816], [7.566, 10.037, 15.96], [7.449, 3.221, 16.713], [0.154, 10.288, 14.295], [7.94, 3.003, 18.638], [9.221, 6.77, 17.447], [5.985, 6.662, 15.723], [6.968, 3.878, 12.316], [0.198, 7.882, 16.838], [7.871, 2.555, 11.315], [3.921, 5.586, 19.15], [6.867, 5.132, 15.886], [4.528, 6.482, 14.617], [9.268, 3.008, 20.817], [3.265, 4.239, 14.051], [0.58, 4.339, 17.2], [2.565, 2.899, 11.685], [5.444, 6.993, 17.301], [0.507, 0.261, 18.914], [2.862, 2.185, 14.595], [7.299, 5.569, 19.127], [7.301, 8.116, 19.121], [2.139, 8.49, 17.574], [8.027, 1.326, 15.962]]}, "structure_after_r2SCAN": {"cell_angstrom": [10.5, 10.5, 30.0], "elements": "O O O O O Si O Si O O O O Si O Si O Si O Si O O O O Si O Si Si Si O Si O O O Si O Si Si O Si Si O O Si O O Si O Si O O O O O O O Si Si O O O O Si O O O O O O Si O O Si O O O O Hf O Hf Hf Hf Hf O O O O O O O Hf O O O O O O Hf O Hf Hf O O O O O O Hf O O O O Hf O Hf O O O Hf O Hf O O O O Hf O O O O O Hf Hf Hf O O Hf Hf O O Hf O Hf Hf Hf O O O O O Mo Zr Zr O O Mo Mo Zr O O O O O O Mo O O O Zr O O O O", "tags": "1110100010101001100111111110100100011111110100100011001110100000010000101121112222212122212111212212111121221121212122222211221222121111121121121111111111111111111111111111", "positions_angstrom": [[3.741, 2.177, 9.667], [2.623, 7.781, 9.99], [5.208, 7.624, 10.509], [7.817, 4.798, 8.031], [1.236, 1.635, 13.214], [1.522, 1.25, 6.281], [5.402, 3.393, 7.775], [4.64, 0.647, 6.412], [0.661, 6.067, 16.147], [2.52, 8.545, 5.461], [3.965, 4.635, 9.829], [1.077, 5.396, 6.761], [4.224, 0.689, 9.399], [9.558, 6.74, 7.993], [8.636, 4.002, 6.875], [9.219, 1.182, 9.229], [3.208, 5.965, 13.542], [3.071, 0.876, 6.167], [10.462, 2.067, 8.634], [3.739, 9.013, 12.147], [0.886, 8.971, 12.54], [7.547, 6.732, 9.744], [5.125, 3.236, 11.662], [9.822, 5.118, 11.645], [0.182, 3.902, 12.181], [0.575, 7.489, 13.172], [4.598, 10.4, 12.259], [1.106, 8.886, 6.178], [6.178, 5.554, 11.739], [4.436, 5.568, 5.78], [0.708, 10.421, 5.718], [0.698, 2.601, 9.986], [4.964, 9.688, 5.778], [10.241, 6.297, 6.573], [1.336, 2.779, 5.675], [7.432, 9.543, 12.384], [3.726, 7.694, 11.178], [7.906, 10.344, 11.063], [3.756, 3.322, 10.784], [8.681, 1.225, 10.747], [3.418, 6.326, 11.969], [9.556, 5.077, 10.05], [2.011, 4.146, 6.307], [6.031, 10.099, 12.996], [1.316, 8.785, 7.805], [4.153, 4.334, 8.259], [3.922, 1.076, 13.095], [5.995, 3.208, 6.25], [0.04, 7.7, 5.795], [4.352, 5.691, 7.4], [10.441, 6.54, 12.022], [7.342, 7.98, 12.022], [7.597, 3.036, 6.144], [9.241, 5.176, 5.906], [2.926, 10.246, 9.302], [0.819, 2.511, 11.657], [6.581, 6.954, 11.01], [9.753, 3.099, 7.616], [8.445, 10.011, 13.581], [5.626, 4.54, 5.385], [3.855, 8.33, 7.7], [4.02, 8.399, 6.07], [4.667, 7.1, 5.334], [5.421, 1.825, 5.646], [1.115, 1.322, 7.826], [5.057, 0.261, 10.72], [2.792, 3.655, 7.661], [5.012, 0.698, 7.996], [2.661, 8.774, 8.722], [3.067, 4.83, 5.266], [9.967, 1.323, 11.756], [8.626, 5.834, 8.961], [1.392, 3.482, 15.732], [5.184, 3.11, 19.548], [1.804, 2.064, 24.149], [5.359, 2.524, 16.654], [3.48, 9.625, 20.062], [1.75, 8.309, 20.274], [7.054, 8.461, 23.722], [1.802, 5.875, 22.627], [0.053, 8.462, 23.725], [0.054, 3.211, 23.724], [7.054, 6.988, 22.334], [8.914, 0.414, 20.449], [0.053, 9.713, 22.14], [1.777, 0.254, 20.532], [0.054, 1.74, 22.334], [5.304, 7.316, 24.148], [0.054, 4.463, 22.142], [5.232, 6.962, 19.029], [8.801, 9.755, 24.096], [5.86, 10.228, 16.328], [3.599, 8.127, 18.668], [0.411, 5.345, 18.4], [8.802, 2.064, 24.148], [-0.172, 3.042, 18.048], [3.554, 8.461, 23.725], [7.052, 1.739, 22.334], [5.264, 1.459, 18.408], [5.303, 5.875, 22.626], [6.746, 3.267, 13.748], [1.926, 3.129, 19.9], [5.32, 5.528, 20.539], [5.291, 8.382, 20.472], [1.803, 7.315, 24.15], [8.734, 8.442, 20.295], [5.302, 0.626, 22.624], [8.803, 7.314, 24.15], [5.217, 0.417, 20.366], [8.787, 5.567, 20.367], [3.551, 4.461, 22.143], [0.082, 9.503, 20.045], [7.053, 9.712, 22.138], [1.88, 7.001, 18.787], [3.551, 9.711, 22.141], [6.922, 8.232, 14.832], [1.801, 9.756, 24.098], [1.802, 0.626, 22.625], [0.054, 6.989, 22.335], [8.803, 0.626, 22.623], [5.303, 2.065, 24.149], [5.302, 4.507, 24.1], [8.556, 9.568, 16.571], [9.124, 4.076, 15.855], [7.053, 3.211, 23.725], [3.553, 1.739, 22.335], [-0.075, 7.906, 18.554], [3.553, 6.988, 22.338], [7.051, 4.462, 22.141], [1.8, 4.506, 24.101], [7.108, 4.228, 19.939], [8.803, 5.875, 22.626], [6.99, 9.556, 20.06], [0.412, 10.268, 15.408], [2.747, 1.192, 15.695], [1.763, 10.606, 17.064], [3.499, 4.282, 20.057], [8.803, 4.504, 24.098], [3.495, 0.399, 18.288], [8.949, 1.62, 18.802], [5.304, 9.757, 24.098], [0.217, 4.112, 20.008], [8.539, 6.987, 18.845], [3.553, 3.21, 23.726], [7.107, 0.582, 18.601], [1.842, 6.758, 13.867], [1.78, 5.652, 20.496], [8.403, 4.82, 12.38], [10.009, 7.859, 14.307], [7.344, 10.163, 15.504], [7.071, 3.304, 16.15], [0.03, 10.425, 13.542], [7.559, 3.061, 18.068], [8.72, 6.948, 16.851], [5.912, 6.858, 15.35], [6.846, 3.801, 12.135], [-0.224, 7.991, 16.312], [7.704, 2.518, 11.066], [3.519, 5.602, 18.564], [6.619, 5.251, 15.417], [4.47, 6.794, 14.24], [8.882, 3.028, 20.234], [3.341, 4.433, 13.95], [0.184, 4.373, 16.634], [2.479, 3.078, 11.708], [5.201, 7.171, 16.852], [0.086, 0.291, 18.319], [2.855, 2.41, 14.224], [6.898, 5.615, 18.556], [6.894, 8.171, 18.584], [1.703, 8.652, 17.019], [7.753, 1.437, 15.465]]}, "run_times": ["melt and quench of 2 cells with the learned potential PET-MAD, 64 runs (172 atoms): 2,144 to 6,633 s each on 4 vCPUs (AMD EPYC, Intel Xeon).", "r²SCAN relaxation, 127 runs (172 atoms): 118 to 975 s each on 16 vCPUs (AMD EPYC, Intel Xeon).", "HSE06 single point, 4 runs (172 atoms): 532 to 841 s each on 16 vCPUs (AMD EPYC)."]}